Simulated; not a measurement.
{"formula": "C8H3Cl2CuNO4", "space_group": "P2_1/c", "property": "effective masses", "method": {"name": "r²SCAN+rVV10 without spin–orbit coupling or phonons, as the bare bands' conductivity masses, averaged over each edge's carriers at 300 K", "program": "The DFT code and BoltzTraP2 26.3.1"}, "notes": ["A carrier's mass is the harmonic mean over directions.", "The distance to the next band is the least at one k-point, among the states within 0.1 eV of the edge.", "The moments are held in their order, which a real crystal may have lost at 300 K. Another order, even of nearly the same energy, can halve or double a heavy mass.", "Values are capped at 50 mₑ. A heavier mass is only rough, and the interpolation's noise can make it far too light.", "The remaining notes are on the crystal's structure and ground state.", "Without a U, the gap in r²SCAN+rVV10 of a compound with moments on an open d shell can be several times too narrow.", "r²SCAN+rVV10 can choose the wrong magnetic order, or give one to a crystal that really has none."], "caution": "Some of these results are doubtful; see the notes after them.", "values": {"electron_mass_mₑ": "over 50", "electron_masses_by_direction_mₑ": {"at 2° from a": "over 50", "at 2° from the normal to the ab plane": "over 50", "along b": "over 50"}, "electron_density_of_states_mass_mₑ": 22, "effective_density_of_conduction_states_at_300_K_per_cm3": 2.7e+21, "distance_to_the_next_conduction_band_of_its_spin_eV": 0.0, "hole_mass_mₑ": 6.2, "hole_masses_by_direction_mₑ": {"along c": 3.3, "along b": 6.8, "normal to the bc plane": 25}, "hole_density_of_states_mass_mₑ": 4.8, "effective_density_of_valence_states_at_300_K_per_cm3": 2.6e+20, "distance_to_the_next_valence_band_of_its_spin_eV": 0.0}, "structure": {"cell": {"a": 7.561, "b": 8.051, "c": 16.064, "beta": 95.75}, "sites": [["Cu", "4e", 0.0487, 0.1432, 0.4101], ["C", "4e", 0.0116, 0.0139, 0.1577], ["C", "4e", 0.0667, 0.1842, 0.1653], ["C", "4e", 0.2828, 0.6736, 0.044], ["C", "4e", 0.2998, 0.5757, 0.1251], ["C", "4e", 0.3823, 0.0715, 0.3764], ["C", "4e", 0.3996, 0.1722, 0.4564], ["C", "4e", 0.4341, 0.7252, 0.008], ["C", "4e", 0.467, 0.5279, 0.1619], ["O", "4e", 0.1253, 0.702, 0.0132], ["O", "4e", 0.1549, 0.5441, 0.1546], ["O", "4e", 0.2248, 0.0337, 0.3488], ["O", "4e", 0.255, 0.2002, 0.4873], ["N", "4e", 0.0325, 0.1228, 0.8492], ["H", "4e", 0.0494, 0.7644, 0.3336], ["H", "4e", 0.1378, 0.2172, 0.1118], ["H", "4e", 0.1537, 0.2015, 0.2229], ["Cl", "4e", 0.4166, 0.6541, 0.4196], ["Cl", "4e", 0.4881, 0.0822, 0.754]], "relaxed_in": "r²SCAN+rVV10", "starting_structure": "a measured one from the Crystallography Open Database"}, "ground_state": {"method": "r²SCAN+rVV10", "program": "dft", "energy_above_hull_meV_per_atom": 354, "magnetic_order": "antiferromagnetic"}, "notes_on_the_results": {"notes": ["Electrons: 200 mₑ at 2° from a, 6700 at 2° from the normal to the ab plane and 8800 along b, with a harmonic mean of 570. Their density-of-states mass, with all bands and valleys, is 22.4 mₑ. Two bands of one spin meet at the edge, to within 5 meV.", "The gap of these bands, 1.12 eV, is well under HSE06's, 1.94, but HSE06 can overstate the gaps of such compounds, so either may be the nearer.", "The magnetic cell is twice as large as the crystal's primitive cell. That folds the bands, so the next band can be the same one, brought from another wavevector.", "The remaining notes are on the crystal's structure and ground state.", "Its volume ends 7% smaller than in the measured structure from which it began. The calculation leaves out thermal and zero-point expansion."], "on_the_method": {"known_error": "We have no test on magnets or on bands as narrow as its electrons' and holes', whose masses depend strongly on the functional, and whose real carriers often hop as small polarons."}}, "run_times": {"this_property": ["r²SCAN+rVV10 single point with band energies, 12 runs (152 atoms, 24 k-points, spin-polarised): from 3.1 min (bands at 1 k-point) to 21 min (bands at 108 k-points) on 16 vCPUs (AMD EPYC), summing to 2.9 h.", "BoltzTraP2, band interpolation and Boltzmann transport (152 atoms, 44 bands, 241 irreducible k-points): 14 s on 4 vCPUs (AMD EPYC).", "Together these used 46 vCPU-hours."]}}